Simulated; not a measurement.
{"property": "energy of a planar fault", "host": "GaN", "host_structure": "wurtzite", "fault": "prismatic stacking fault on (1 1 -2 0), with a shift of 1/2[1 -1 0 1]", "series": ["The prismatic stacking fault on (1 1 -2 0), with a shift of 1/2[1 -1 0 1] in wurtzite crystals", "Planar faults in wurtzite GaN"], "definition": "The energy is the excess over the perfect crystal, for each unit of the fault's area.", "method": "r²SCAN, with plane waves and PAW, in a periodic cell of 76 atoms with no vacuum, and one fault in its 30 Å. The learned potential PET-MAD relaxed 4 shaken starts, and 4 in cells doubled in the plane. r²SCAN relaxed the ideal structure, the potential's lowest and a shake of the best, with the atoms and the cell's third vector free. No atom was added or removed. The plane waves faded out smoothly about a cutoff of 510 eV, with Gaussian smearing of 0.01 eV, and energies are taken to zero width. It was relaxed on 5×5×1 (generalised) k-points, and its energy is on 9×9×1 (generalised). The DFT code's search for lower electronic states ran on each final structure, and included magnetic ones. HSE06, PBEsol and LDA repeated it as single points on r²SCAN's structures, at 480, 480 and 480 eV. The structures were scaled by 1.000 for PBEsol and 0.991 for LDA, which brings the pure host to that functional's own volume. HSE06 took the coarser mesh, and its energies add r²SCAN's change from that to the finer one. TASK gave band edges alone. There is no spin–orbit coupling, and no vibration or temperature. Neighbours are listed out to 2.37 Å, or to 1.22 times the nearest one's distance if that is more.", "known_errors": "Boundaries of this sort haven't been checked against measurements. Cells half as long again moved 14 faults' energies by 1.2 mJ/m² (0.5%) on average, and at most by 9 (2.5%). A search with about three times the starts changed none of 19 boundaries drawn at random.", "fault_energy_mJ_per_m2": {"r2SCAN": 1021, "HSE06": 998, "PBEsol": 964, "LDA": 1036}, "agreement": "The methods agree on the sign. They span 72, or 7% of their mean size.", "band_edges": {"about": "These are one-electron levels of the repeated cell, with no exciton. Each shift is from the perfect crystal's edge, aligned by the atoms' potentials midway between faults, and a narrowing over the gap means that the bands overlap. r²SCAN looked for the edges at the crystal's valleys and along lines of the plane's zone, and the other functionals took its best k-points, which are in the cell's first two reciprocal vectors. A share is a level's within 4 Å of a fault's middle, where 21% of the atoms lie. A level that the fault binds weakly or repels depends on the faults' spacing. A shift away from the gap comes from the repetition, and a lone fault has none. Against 12 measured falls of an exciton's energy at stacking faults, HSE06's narrowing had a median error of 23% (0.03 eV). It was within 15% for six of seven faults in 4H-SiC and 78% too large for the (4,1) fault, and 31 to 52% too small in GaN, ZnO and GaAs. Other boundaries' levels weren't checked. Cells half as long again moved five narrowings by 0.02 eV (14%) on average, and more than doubled 3C-SiC's, which is polar.", "HSE06": {"perfect_gap_eV": 3.214, "narrowing_eV": 0.093, "last_filled_level": {"shift_eV": 0.073, "share_near_a_fault": 0.59, "k_in_the_plane": [0.0, 0.0]}, "first_empty_level": {"shift_eV": -0.019, "share_near_a_fault": 0.24, "k_in_the_plane": [0.0, 0.0]}}, "r2SCAN": {"perfect_gap_eV": 2.367, "narrowing_eV": 0.097, "last_filled_level": {"shift_eV": 0.078, "share_near_a_fault": 0.61, "k_in_the_plane": [0.0, 0.0]}, "first_empty_level": {"shift_eV": -0.019, "share_near_a_fault": 0.24, "k_in_the_plane": [0.0, 0.0]}}, "TASK": {"perfect_gap_eV": 3.11, "narrowing_eV": 0.096, "last_filled_level": {"shift_eV": 0.084, "share_near_a_fault": 0.62, "k_in_the_plane": [0.0, 0.0]}, "first_empty_level": {"shift_eV": -0.011, "share_near_a_fault": 0.23, "k_in_the_plane": [0.0, 0.0]}}, "agreement_on_the_narrowing": "The methods agree on the sign. They span 0.004, or 4% of their mean size."}, "at_the_fault_r2SCAN": {"energy_for_each_cell_of_the_plane_meV": 1821.0, "area_of_that_cell_ang2": 28.59, "on_the_coarser_mesh_mJ_per_m2": 1021, "expansion_along_the_normal_ang": 0.185, "nearest_inequivalent_atoms": [{"element": "N", "height_ang": -4.07, "neighbours_ang": "2 Ga at 1.944, 2 Ga at 1.953", "bader_charge_e": -1.67}, {"element": "N", "height_ang": -2.49, "neighbours_ang": "1 Ga at 1.914, 1 Ga at 1.936, 2 Ga at 1.947", "bader_charge_e": -1.66}, {"element": "N", "height_ang": -0.92, "neighbours_ang": "1 Ga at 1.902, 1 Ga at 1.942, 1 Ga at 1.960, 1 Ga at 2.017", "bader_charge_e": -1.67}, {"element": "Ga", "height_ang": 0.92, "neighbours_ang": "1 N at 1.914, 1 N at 1.942, 1 N at 1.960, 1 N at 2.017", "bader_charge_e": 1.65}, {"element": "Ga", "height_ang": 2.47, "neighbours_ang": "1 N at 1.902, 1 N at 1.936, 1 N at 1.945, 1 N at 1.954", "bader_charge_e": 1.68}, {"element": "Ga", "height_ang": 4.07, "neighbours_ang": "2 N at 1.945, 2 N at 1.950", "bader_charge_e": 1.67}]}, "starts_on_the_coarser_mesh_r2SCAN": [{"start": "the ideal structure", "atoms": 76, "energy_mJ_per_m2": 1021, "sideways_move_from_the_ideal_ang": 0.0, "ended": "as the one given"}, {"start": "the potential's lowest", "atoms": 76, "energy_mJ_per_m2": 1021, "sideways_move_from_the_ideal_ang": 0.0}, {"start": "a shake of the best", "atoms": 76, "energy_mJ_per_m2": 1021, "sideways_move_from_the_ideal_ang": 0.0}], "perfect_crystal_r2SCAN": {"space_group": "P6_3mc (186)", "unstrained_cell_to_which_the_indices_refer": {"a_ang": 3.184, "b_ang": 3.184, "c_ang": 5.184, "alpha": 90.0, "beta": 90.0, "gamma": 120.0}, "bulk_modulus_at_fixed_shape_and_sites_GPa": 197, "unstrained_gap_eV": 2.37, "atoms": [{"element": "Ga", "neighbours_ang": "3 N at 1.946, 1 N at 1.953", "bader_charge_e": 1.67}, {"element": "N", "neighbours_ang": "3 Ga at 1.946, 1 Ga at 1.953", "bader_charge_e": -1.67}]}, "structure_r2SCAN": {"space_group": "Aem2 (39)", "cell_ang": [[5.184, 0.0, 0.0], [0.0, 5.514, 0.0], [-2.592, 0.0, 30.43]], "atoms_ang": ["Ga -0.002 0.919 0.733", "Ga 2.590 4.595 0.733", "N 3.228 0.919 0.733", "N 0.636 4.595 0.733", "Ga -0.002 3.676 2.324", "Ga 2.590 1.838 2.324", "N 3.228 3.676 2.324", "N 0.636 1.838 2.324", "Ga -0.002 0.919 3.916", "Ga 2.590 4.595 3.916", "N 3.228 0.919 3.916", "N 0.636 4.595 3.916", "Ga -0.002 3.676 5.508", "Ga 2.590 1.838 5.508", "N 3.228 3.677 5.508", "N 0.636 1.838 5.508", "Ga -0.002 0.918 7.100", "Ga 2.590 4.596 7.100", "N 3.228 0.920 7.100", "N 0.636 4.594 7.100", "Ga -0.002 3.673 8.692", "Ga 2.590 1.841 8.692", "N 3.228 3.679 8.693", "N 0.636 1.835 8.693", "Ga -0.005 0.907 10.279", "Ga 2.587 4.607 10.279", "N 3.228 0.927 10.284", "N 0.636 4.587 10.284", "Ga -0.001 3.658 11.881", "Ga 2.591 1.857 11.881", "N 3.239 3.681 11.866", "N 0.647 1.833 11.866", "Ga 0.006 0.934 13.430", "Ga 2.598 4.580 13.430", "N 3.248 0.975 13.433", "N 0.656 4.539 13.433", "Ga 2.598 0.934 15.282", "Ga 0.006 4.580 15.282", "N 0.656 0.975 15.278", "N 3.248 4.539 15.278", "Ga 2.591 3.658 16.831", "Ga -0.001 1.857 16.831", "N 0.647 3.681 16.846", "N 3.239 1.833 16.846", "Ga 2.587 0.907 18.433", "Ga -0.005 4.607 18.433", "N 0.636 0.927 18.428", "N 3.228 4.587 18.428", "Ga 2.590 3.673 20.020", "Ga -0.002 1.841 20.020", "N 0.636 3.679 20.019", "N 3.228 1.835 20.019", "Ga 2.590 0.918 21.612", "Ga -0.002 4.596 21.612", "N 0.636 0.920 21.612", "N 3.228 4.594 21.612", "Ga 2.590 3.676 23.204", "Ga -0.002 1.838 23.204", "N 0.636 3.677 23.203", "N -1.956 1.838 23.203", "Ga 2.590 0.919 24.795", "Ga -0.002 4.595 24.795", "N 0.636 0.919 24.796", "N -1.956 4.595 24.796", "Ga 2.590 3.676 26.387", "Ga -0.002 1.838 26.387", "N 0.636 3.676 26.387", "N -1.956 1.838 26.387", "Ga 2.590 0.919 27.979", "Ga -0.002 4.595 27.979", "N 0.636 0.919 27.979", "N -1.956 4.595 27.979", "Ga 2.590 3.676 29.571", "Ga -0.002 1.838 29.571", "N 0.636 3.676 29.571", "N -1.956 1.838 29.571"]}, "run_times": ["r²SCAN relaxation of the perfect crystal, in the DFT code (4 atoms): 12 s on 8 vCPUs (AMD EPYC).", "a search of a boundary's structures on the learned potential PET-MAD (76 atoms): 64 s on 16 vCPUs (AMD EPYC).", "r²SCAN relaxation of a fault, with single points of it and of the perfect crystal, in the DFT code (76 atoms): 610 s on 16 vCPUs (AMD EPYC).", "HSE06 single points on r²SCAN's structures, in the DFT code (76 atoms): 36 s on one H200.", "PBEsol search for the perfect crystal's volume, in the DFT code (4 atoms): 4 s on 8 vCPUs (AMD EPYC).", "PBEsol single points on r²SCAN's structures, in the DFT code, 2 runs (76 atoms): 87 s each on 16 vCPUs (AMD EPYC).", "LDA search for the perfect crystal's volume, in the DFT code (4 atoms): 4 s on 8 vCPUs (AMD EPYC).", "LDA single points on r²SCAN's structures, in the DFT code, 2 runs (76 atoms): 83 to 91 s each on 16 vCPUs (AMD EPYC).", "TASK single points on r²SCAN's structures, in the DFT code, 2 runs (76 atoms): 131 to 178 s each on 16 vCPUs (AMD EPYC)."]}